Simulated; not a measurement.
{"formula": "SrRhBi", "space_group": "P2_1/m", "property": "electric field gradients and quadrupole couplings", "method": {"name": "r²SCAN+rVV10", "program": "dft", "known_error": "In our tests on 74 crystals, 83 quadrupole couplings of various elements lay typically 10% from the measured ones, and within 25% four times in five, though small ones can be far off."}, "notes": ["The gradients are for atoms at rest. Vzz is the tensor's principal value of largest size. A coupling is the size of eQVzz/h, for the isotope's tabulated quadrupole moment Q (Stone, IAEA, INDC(NDS)-0833, 2021, and for Bi arXiv:2503.19488). The gradients are calculated with harder PAW data than usual, which can change the gradients at elements other than Bi by about a tenth.", "Spin–orbit coupling is left out, which can move the gradients at and beside Bi. In our tests it moved some heavy elements' by next to nothing, and Bi's in Bi₂Se₃ by over half."], "caution": "Some of these results are doubtful; see the notes after them.", "structure": {"cell": {"a": 5.684, "b": 4.551, "c": 7.099, "beta": 105.95}, "sites": [["Sr", "2e", 0.2129, 0.25, 0.2262], ["Rh", "2e", 0.642, 0.25, 0.0615], ["Bi", "2e", 0.2749, 0.25, 0.7272]], "relaxed_in": "r²SCAN+rVV10", "starting_structure": "a calculated one from the Alexandria database"}, "values": {"sites": {"Sr": {"Vzz_1e21_V_per_m2": -6.63, "asymmetry": 0.31, "isotope": "87Sr", "quadrupole_coupling_size_MHz": 48.9, "highest_NQR_line_MHz": 8.09}, "Rh": {"Vzz_1e21_V_per_m2": 3.45, "asymmetry": 0.85}, "Bi": {"Vzz_1e21_V_per_m2": 29.2, "asymmetry": 0.38, "Vzz_axis": "at 26° to its shortest bond (to Rh)", "isotope": "209Bi", "quadrupole_coupling_size_MHz": 298, "highest_NQR_line_MHz": 49.1}}}, "ground_state": {"method": "r²SCAN+rVV10", "program": "dft", "energy_above_hull_meV_per_atom": 108, "magnetic_order": "none"}, "notes_on_the_results": {"notes": ["By Löwdin's projections, Bi's p orbital along the axis of Vzz holds 1.09 electrons, and the two across it 1.23 each on average. These counts move charge from anions to cations, so they compare only between sites with like neighbours, and to about 0.03 electron. In our tests an imbalance of under 0.2 electron followed the gradient poorly.", "At Sr and Rh, a coarser mesh of k-points may change the gradient by up to a quarter, or by 0.04 × 10²¹ V/m² where it is small.", "Where the asymmetry is near 1, Vzz's sign and axis say little.", "The remaining notes are on the crystal's structure and ground state.", "Another structure of this formula, one from Alexandria in space group P2_1/c, lies 46 meV per atom below the crystal."]}, "run_times": {"this_property": ["r²SCAN+rVV10 single point with electric field gradients, 2 runs (6 atoms, 800 eV cutoff): 45 s (1,056 k-points) and 95 s (2,288 k-points) on 16 vCPUs (Intel Xeon).", "r²SCAN+rVV10 single point (6 atoms, 504 k-points): 23 s on 16 vCPUs (Intel Xeon).", "Together these used 43 vCPU-minutes."]}}